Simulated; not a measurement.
{"formula": "Rb2MoO2S2", "space_group": "C2/c", "property": "band gap under pressure", "method": {"name": "r²SCAN+rVV10, from cells of slightly less and more volume with the shape and atoms relaxed, at 0 K", "program": "dft", "known_error": "In our tests of r²SCAN on nine mostly stiff crystals without moments, the gap's dE/d ln V was on average 1.0 eV from the measured one and its dE/dP 7 meV per GPa, though a soft crystal's error per GPa can be many times that."}, "notes": ["The remaining notes are on the crystal's structure and ground state.", "The gap in r²SCAN+rVV10 is typically 20 to 30% too narrow, by our tests."], "structure": {"cell": {"a": 11.172, "b": 7.351, "c": 9.553, "beta": 118.86}, "sites": [["Rb", "8f", 0.2008, 0.0574, 0.3362], ["Mo", "4e", 0, 0.578, 0.25], ["O", "8f", 0.1474, 0.4446, 0.3231], ["S", "8f", 0.0139, 0.2442, 0.9453]], "relaxed_in": "r²SCAN+rVV10", "starting_structure": "a calculated one from the Materials Project"}, "values": {"gap_slope_with_pressure_meV_per_GPa": -116, "gap_slope_with_log_volume_eV": 2.15, "least_direct_gap_slope_with_log_volume_eV": 1.07, "hydrostatic_bulk_modulus_GPa": 18.6}, "ground_state": {"method": "r²SCAN+rVV10", "program": "dft", "energy_above_hull_meV_per_atom": 0, "band_gap_eV": 2.31, "magnetic_order": "none"}, "notes_on_the_results": {"notes": ["With 2% less and more volume (steps of 0.02 in ln V), and the shape and atoms relaxed, the pressure changes by +0.40 and −0.34 GPa, which is a bulk modulus of 18.6 GPa. Each 1% of volume changes a by 0.58%, b by 0.11% and c by 0.67%, and the angles too.", "The r²SCAN+rVV10 gap changes by −44 meV when squeezed and by +42 meV when stretched, so dE/d ln V is 2.15 eV and dE/dP is −115.9 meV per GPa.", "The least direct gap changes by −22 meV when squeezed and by +21 meV when stretched, so its dE/d ln V is 1.07 eV and its dE/dP is −57.7 meV per GPa."]}, "run_times": {"this_property": ["r²SCAN+rVV10 relaxation in a fixed cell, 9 runs (14 atoms, 128 k-points): from 14 s (3 steps) to 28 s (6 steps) on 16 vCPUs (AMD EPYC), summing to 2.8 min.", "r²SCAN+rVV10 single point with band energies, 3 runs (14 atoms, 36 k-points): from 9 s (bands at 57 k-points) to 9 s (bands at 58 k-points) on 16 vCPUs (AMD EPYC), summing to 27 s.", "Together these used 51 vCPU-minutes."]}}